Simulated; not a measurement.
{"formula": "ZnGeTeO6", "space_group": "P-31c", "property": "spin–orbit splittings at the band edges", "method": {"name": "r²SCAN with spin–orbit coupling", "program": "dft", "known_error": "In our tests on 11 semiconductors with no atom heavier than tellurium, r²SCAN's split-off energies were typically 5% under the measured ones (in Carrier and Wei, arXiv:cond-mat/0403409), while its gaps are usually too narrow, and its spin splittings have had only one test against measurement (Sakano et al., arXiv:1205.3005)."}, "notes": ["The bands, and so the gap, were made self-consistent with spin–orbit coupling, with no atom moved.", "The crystal has an inversion, which with time reversal keeps every level twofold, so no band's spins are split.", "Coordinates of k are in the reciprocal axes of the conventional cell.", "The remaining notes are on the crystal's structure and ground state.", "The gap in r²SCAN is typically 20 to 30% too narrow, by our tests."], "values": {"r²SCAN_gap_without_the_coupling_eV": 2.72, "r²SCAN_gap_with_the_coupling_eV": 2.72, "valence_top_at": "near k = (0.67, −0.33, 0.34)", "conduction_bottom_at": "Γ", "valence_spin_splitting_meV": 0, "valence_spin_splitting_coefficient_α_eV_Å": 0, "conduction_spin_splitting_meV": 0, "conduction_spin_splitting_coefficient_α_eV_Å": 0}, "structure": {"cell": {"a": 4.982, "c": 9.026}, "sites": [["Zn", "2b", 0, 0, 0], ["Ge", "2c", "1/3", "2/3", 0.25], ["Te", "2d", "2/3", "1/3", 0.25], ["O", "12i", -0.0048, 0.355, 0.6347]], "relaxed_in": "r²SCAN", "starting_structure": "a guess, made by putting other elements into a known structure and scaling its cell"}, "ground_state": {"method": "r²SCAN", "program": "dft", "energy_above_hull_meV_per_atom": 9, "magnetic_order": "none"}, "notes_on_the_results": {"notes": ["Without the coupling, neither edge is a threefold level that lies clear of the other bands, so no split-off energy is given."]}, "run_times": {"this_property": ["r²SCAN+SOC single point with band energies (18 atoms, 75 k-points, with a search for the band edges): 3.9 min on 16 vCPUs (AMD EPYC)."]}}